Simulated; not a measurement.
{"formula": "C6H4Cl2N2NiS", "space_group": "Pmma", "property": "Bader charges", "method": {"name": "r²SCAN+rVV10, with Bader's analysis of the density", "program": "our DFT code", "known_error": "In our tests on over 100 crystals, our DFT code's and VASP's mean charges of an element differed by 0.01 e in the median, and by about 0.3 e at most, in perchlorates, where our DFT code's match a calculation with all the electrons."}, "notes": ["Sites are numbered by element in the order of the structure's list, and are given only where an element's atoms differ by 0.05 e or more.", "A Bader charge is not an oxidation state: in a salt it's usually smaller, and in an alloy it also counts how the atoms share the space.", "Our own script averages the atoms' charges, and gives any maximum of the density on a bond between two like atoms of a non-metal or metalloid to those atoms.", "The remaining notes are on the crystal's structure and ground state.", "Without a U, the gap in r²SCAN+rVV10 of a compound with moments on an open d shell can be several times too narrow.", "r²SCAN+rVV10 can choose the wrong magnetic order, or give one to a crystal that really has none."], "structure": {"cell": {"a": 12.598, "b": 3.53, "c": 8.707}, "sites": [["Ni", "2a", 0, 0, 0], ["C", "4i", 0.1361, 0, 0.3741], ["C", "4i", 0.1929, 0, 0.2347], ["C", "4i", 0.1937, 0, 0.5074], ["N", "4i", 0.1527, 0, 0.0908], ["H", "4i", 0.0505, 0, 0.3731], ["H", "4i", 0.1525, 0, 0.6166], ["S", "2e", 0.25, 0, 0.9691], ["Cl", "4j", 0.0516, 0.5, 0.8269]], "relaxed_in": "r²SCAN+rVV10", "starting_structure": "a measured one from the Crystallography Open Database"}, "values": {"mean_charges_e": {"Ni": 1.18, "C": 0.16, "N": -1.37, "H": 0.09, "S": 1.49, "Cl": -0.63}, "charges_of_unlike_sites_e": {"C1": 0.02, "C2": 0.48, "C3": -0.01}, "mean_basin_volumes_Å3": {"Ni": 9.7, "C": 10.3, "N": 12.2, "H": 6.0, "S": 17.7, "Cl": 26.7}}, "ground_state": {"method": "r²SCAN+rVV10", "program": "our DFT code", "energy_above_hull_meV_per_atom": 249, "magnetic_order": "antiferromagnetic"}, "run_times": {"this_property": ["Our DFT code, r²SCAN+rVV10 single point with Bader charges (32 atoms, 96 k-points, spin-polarised): 43 s on 16 vCPUs (AMD EPYC)."]}}